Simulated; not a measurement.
{"formula": "AgNi2VS4", "space_group": "P-42m", "property": "magnetic ground state among collinear orders", "method": {"name": "r²SCAN", "program": "dft", "known_error": "On metals of V to Ni other than oxides and halides in our tests, it told rightly whether a magnet has a net moment or is an antiferromagnet in 82 of 96, made strong magnets' net moments 14% too large on average, and gave moments to 13 of 22 that have no magnetic order. Its competing phases and elements may have used one too. Put on one zero, their energies agreed within 0.13 meV per atom in nine of ten, but about one magnetic run in fifty ended in another state."}, "notes": ["The moments are spins alone, and a site's is that within a sphere whose radius is about 0.4 of its atom's shortest bond.", "Without a U, r²SCAN can turn an insulating sulfide or selenide with moments into a metal, as r²SCAN did GaV₄S₈ in our tests, though most such metals had no gap in HSE06 either.", "r²SCAN can give a metal moments that are too large, or that the real one lacks, and can choose the wrong order."], "caution": "Some of these results are doubtful; see the notes after them.", "values": {"magnetic_order": "antiferromagnetic", "kind_of_order_is_decided_in_this_method": true, "net_moment_μB_per_formula_unit": 0.0, "site_moments_μB": {"Ni": [0.73, -0.73], "V": [0.23, -0.23], "S": [0.09, -0.09]}, "list_of_orders": [{"order": "the ground state's order (spins opposed in none of the Ni–Ni pairs at 3.77 Å, none at 5.34 Å and all at 5.81 Å)", "energy_meV_per_magnetic_atom": -5.5}, {"order": "parallel spins", "energy_meV_per_magnetic_atom": 0}, {"order": "spins opposed in half of the Ni–Ni pairs at 3.77 Å, all at 5.34 Å and none at 5.81 Å", "energy_meV_per_magnetic_atom": 27}, {"order": "spins opposed in half of the Ni–Ni pairs at 3.77 Å, all at 5.34 Å and all at 5.81 Å", "energy_meV_per_magnetic_atom": 34}, {"order": "spins opposed in all of the Ni–Ni pairs at 3.77 Å, none at 5.34 Å and none at 5.81 Å (0.6 μB on Ni)", "energy_meV_per_magnetic_atom": 76}]}, "structure": {"cell": {"a": 5.352, "c": 5.788}, "sites": [["Ag", "1a", 0, 0, 0], ["Ni", "2f", 0.5, 0, 0.5], ["V", "1c", 0, 0, 0.5], ["S", "4n", 0.2476, 0.2476, 0.2986]], "relaxed_in": "r²SCAN", "starting_structure": "a calculated one from the Open Quantum Materials Database"}, "ground_state": {"method": "r²SCAN", "program": "dft", "energy_above_hull_meV_per_atom": 27}, "notes_on_the_results": {"notes": ["By their coarse meshes of k-points, the list's energies can be several meV off.", "Spins are parallel out to 5.35 Å, and opposed in all of the Ni–Ni pairs at 5.79 Å and in all at 6.92 Å. The spins form alternating (001) layers, 5.8 Å apart.", "This is the lowest state found from nine collinear starts. The list's distances and energies, per Ni, are from rougher runs with fewer k-points, on the structure relaxed from parallel spins. With the two compared states relaxed and with the full k-points, this state lies 7.6 meV per Ni below parallel spins. The list leaves out further states, from +37 up."]}}